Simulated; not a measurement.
{"formula": "Y6MgSn2S14", "space_group": "P3", "property": "refractive index and optical absorption", "method": {"name": "r²SCAN by independent particles, moved to HSE06's gap, without excitons, local fields, phonons or spin–orbit coupling", "program": "dft", "known_error": "In our tests on 54 crystals with direct gaps over 1.2 eV, it missed the refractive index measured below the gap by 3% on average, while Abbe numbers were about a quarter too high, and absorption near the edge was often only half the measured."}, "notes": ["The onsets share the error of HSE06's gap. In our tests on 150 semiconductors to which it gave 1 to 4 eV, HSE06 missed the measured gap by 0.3 eV on average, and was up to about 1 eV too narrow in ionic ones.", "Coordinates of k are in the reciprocal axes of the conventional cell.", "The remaining notes are on the crystal's structure and ground state.", "The gap in r²SCAN is typically 20 to 30% too narrow, by our tests."], "caution": "The crystal's structure or ground state is in some doubt; see the notes after the results.", "structure": {"cell": {"a": 9.714, "c": 6.223}, "sites": [["Y", "3d", 0.1532, 0.3578, 0], ["Y", "3d", 0.3642, 0.2116, 0.5122], ["Mg", "1a", 0, 0, 0.3326], ["Sn", "1b", "1/3", "2/3", 0.4379], ["Sn", "1c", "2/3", "1/3", 0.9498], ["S", "1b", "1/3", "2/3", 0.8203], ["S", "1c", "2/3", "1/3", 0.3303], ["S", "3d", 0.1104, 0.2507, 0.583], ["S", "3d", 0.0822, 0.5603, 0.2584], ["S", "3d", 0.2504, 0.1381, 0.105], ["S", "3d", 0.5193, 0.0821, 0.7695]], "relaxed_in": "r²SCAN", "starting_structure": "a guess, made by putting other elements into a known structure and scaling its cell"}, "values": {"refractive_index_at_long_wavelengths": 2.53, "electronic_permittivity": 6.41, "refractive_index_at_589_nm": 2.69, "refractive_index_at_589_nm_by_polarisation": {"across c": 2.66, "along c": 2.75}, "birefringence_at_long_wavelengths": 0.069, "birefringence_at_589_nm": 0.09, "abbe_number": 13, "onset_of_direct_absorption_at_1_per_μm_eV": 3.0, "onset_above_band_gap_eV": 0.15, "onset_of_direct_absorption_at_10_per_μm_eV": 3.62, "direct_absorption_at_589_nm_per_μm": 0, "efficiency_of_an_ideal_solar_cell_0.5_μm_thick_by_direct_absorption_percent": 4.6}, "ground_state": {"method": "r²SCAN", "program": "dft", "energy_above_hull_meV_per_atom": 31, "magnetic_order": "none"}, "notes_on_the_results": {"notes": ["Every transition is moved up by 0.59 eV, which makes the least direct gap 2.86 eV, as in HSE06. That is also its band gap, to within 0.02 eV.", "The transition across r²SCAN's least direct gap, at a point near k = (0, 0, 0.33), is weak: its Kane energy 2|p|²/m is 0.05 eV, as a mean over polarisations (0.07 across c and 0.00 along c). The first transition at that point whose mean Kane energy is 1 eV or more lies 1.58 eV higher.", "Some polarisation reaches 1 per μm at 2.98 eV, and at 3.29 eV all of them do, a spread of 0.32 eV. By axis, it is first reached at 2.98 eV across c and 3.29 eV along c.", "Up to 10 eV, the mean ε₂, smoothed by 0.1 eV, has a peak of 10 at 6.1 eV.", "Sunlight (AM1.5G) offers 2.7 mA/cm² above the band gap of 2.85 eV, of which a film 500 nm thick on a mirror, with no reflection at its front, absorbs 1.9. With only the radiative loss of a perfect absorber with that gap, a film's efficiency would be 4.6%.", "The remaining notes are on the crystal's structure and ground state.", "The crystal's relaxation moved far from the starting structure."]}, "run_times": {"this_property": ["HSE06 single point with band energies (23 atoms, 24 k-points, bands at 4 k-points): 89 s on 16 vCPUs (AMD EPYC).", "r²SCAN single point with independent-particle optics (23 atoms, 36 k-points, 220 bands, k·p interpolation between the k-points): 2.3 min on 4 vCPUs (AMD EPYC).", "r²SCAN single point with independent-particle optics (23 atoms, 36 k-points, 1 k-point for the optics, 69 empty bands): 57 s on 4 vCPUs (AMD EPYC).", "Together these used 37 vCPU-minutes."]}}